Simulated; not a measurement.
{"formula": "NbICl3", "space_group": "Immm", "property": "orbital make-up of the electronic states", "method": {"name": "r²SCAN+rVV10, with Löwdin's projections of the states", "program": "our DFT code", "known_error": "In our tests on 61 crystals, our DFT code and VASP agreed within 0.05 eV on a centre and 1 point on a share nine times in ten, but another choice of orbitals often changes a share by 10 to 60% of itself, and typically moves a centre by 0.1 eV, or by 0.3 for an early metal's d and 0.7 for a metal's p."}, "notes": ["Our DFT code projects the states on free atoms' orbitals, made orthogonal by Löwdin's method, and our own script averages over energy, so counts and shares are approximate.", "A shell's centre is the mean energy of the middle 80% of its filled states, over all its element's atoms, and its marks are the means around their 10% and 90% points. Its count includes its share of the bonds, so a formally empty shell has one too.", "Energies are from the valence-band top, and states are counted down to −17 eV. A shell may have gaps between its marks, so its centre is a mean and needn't be a level. Weight in a distant band can pull a mark far out, and the centre too.", "The shares of the highest filled and the lowest empty state are means over any states that are degenerate with them. Those within 0.3 eV can differ, since a flatter band nearby can outweigh that state.", "The rest of the states lies in shells that aren't named, such as most elements' outer s, or in no orbital, as between the atoms. Most metals' empty p shells aren't projected on, so their neighbours' counts and shares take in part of that weight.", "These states are calculated without spin–orbit coupling, which would split I 5p.", "The remaining notes are on the crystal's structure and ground state.", "The gap of a halide in r²SCAN+rVV10 is typically 25 to 35% too narrow, by our tests."], "structure": {"cell": {"a": 7.073, "b": 8.111, "c": 9.868}, "sites": [["Nb", "4e", 0.2242, 0, 0], ["I", "4i", 0, 0, 0.2279], ["Cl", "4j", 0.5, 0, 0.1666], ["Cl", "8n", 0.2418, 0.2854, 0]], "relaxed_in": "r²SCAN+rVV10", "starting_structure": "a calculated one from the Open Quantum Materials Database"}, "values": {"filled_shells": {"Nb 4d": {"electrons_per_atom": 3.8, "centre_eV": null, "lower_mark_eV": null, "upper_mark_eV": -0.1}, "I 5p": {"electrons_per_atom": 4.9, "centre_eV": -2.36, "lower_mark_eV": -4.2, "upper_mark_eV": -1.0}, "Cl 3p": {"electrons_per_atom": 5.3, "centre_eV": -3.02, "lower_mark_eV": -4.6, "upper_mark_eV": -1.5}}, "shares_within_0.3_eV_of_the_valence_band_top_percent": {"Nb 4d": 81, "Cl 3p": 9, "I 5p": 7, "the rest": 3}, "shares_within_0.3_eV_of_the_conduction_band_bottom_percent": {"Nb 4d": 67, "Cl 3p": 22, "I 5p": 7, "the rest": 3}, "shares_of_the_highest_filled_state_percent": {"Nb 4d": 78, "Cl 3p": 16, "I 5p": 2, "the rest": 4}, "shares_of_the_lowest_empty_state_percent": {"Nb 4d": 67, "Cl 3p": 21, "I 5p": 7, "the rest": 4}}, "ground_state": {"method": "r²SCAN+rVV10", "program": "our DFT code", "energy_above_hull_meV_per_atom": 14, "magnetic_order": "none"}, "notes_on_the_results": {"notes": ["Part of Nb 4d lies far down, among the s bands, which pull its lower mark down to −9.2 eV, and can pull its centre too, which comes out at −3.12 eV, so neither is given as a value.", "The remaining notes are on the crystal's structure and ground state.", "The crystal's relaxation began in space group C2/m with 10 atoms in the primitive cell, and ended within 0.03 Å of the higher symmetry of space group Immm."]}, "run_times": {"this_property": ["Our DFT code, r²SCAN+rVV10 single point with density of states (10 atoms, 5×5×5 k-mesh, 10×10×10 k-mesh for the density of states): 44 s on 16 vCPUs (Intel Xeon)."]}}